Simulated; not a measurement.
{"formula": "ScCu2Al", "space_group": "Fm-3m", "property": "surface energy and work function", "of": {"face": "(1 1 0)", "termination": "ScCu2Al, with ScCu2Al at 2.18 Å beneath it as cut"}, "method": {"name": "r²SCAN on a slab", "program": "dft", "known_error": "In our r²SCAN tests, work functions were 0.2 eV too low on average and up to 0.7 (37 faces of 16 crystals), and five elements' mean surface energies within 21% of measurement; compounds' are untested."}, "notes": ["The surface stress is rough: in our test on one face of a metal, it went from 0.8 to 1.9 N/m with the mesh and the thickness.", "The cut breaks 14.9 Cu–Al (2.67 Å), 14.9 Cu–Cu (3.08 Å), 14.9 Sc–Al (3.08 Å) and 14.9 Sc–Cu (2.67 Å) bonds per nm², for the two new faces together.", "The slab is bare and stoichiometric. A learned potential (PET-OMat) chose its cut and starting positions, from which r²SCAN relaxed it. A reconstruction may have been missed, and no other thickness was tried."], "values": {"surface_energy_J_per_m2": 1.6, "work_function_eV": 3.83, "tensile_surface_stress_averaged_over_directions_N_per_m": 1.9, "outer_atoms_move_out_from_slab_middle_A": {"Sc": 0.17, "Cu": -0.11, "Al": -0.12}}, "structure": {"cell": {"a": 6.159}, "sites": [["Sc", "4a", 0, 0, 0], ["Cu", "8c", 0.25, 0.25, 0.25], ["Al", "4b", 0.5, 0.5, 0.5]], "relaxed_in": "r²SCAN", "starting_structure": "a calculated one from the Materials Project", "slab": {"atoms": 28, "thickness_A": 15.2, "surface_cell": {"a": 4.36, "b": 6.16, "gamma": 90.0}}}, "ground_state": {"method": "r²SCAN", "program": "dft", "energy_above_hull_meV_per_atom": 0, "magnetic_order": "none"}, "run_times": {"this_property": ["The learned potential PET-OMat, first guess at the structure, which DFT may not use (4 atoms): 8 s on 4 vCPUs (Intel Xeon).", "The learned potential PET-OMat, screening and relaxations of candidate slabs, 3 runs (at most 112 atoms): from 30 s (1 face) to 1.7 min (8 faces) on 16 vCPUs (AMD EPYC), summing to 2.7 min.", "r²SCAN relaxation in a fixed cell, 4 runs (cell with vacuum): from 14 s (20 atoms, 81 k-points, 4 steps) to 42 s (40 atoms, 45 k-points, 5 steps) on 16 vCPUs (AMD EPYC), summing to 1.7 min.", "r²SCAN single point, 4 runs: from 18 s (20 atoms, 169 k-points, cell with vacuum) to 58 s (40 atoms, 91 k-points, cell with vacuum) on 16 vCPUs (AMD EPYC), summing to 2.3 min.", "r²SCAN single point, 4 runs: from 23 s (4 atoms, 3,211 k-points) to 47 s (4 atoms, 3,510 k-points) on 4 vCPUs (AMD EPYC), summing to 2.4 min.", "Together these used 2.0 vCPU-hours.", "These runs were for 4 cuts of its faces together."]}}